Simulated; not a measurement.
{"step": "N2H4* → 2 NH2*", "covered_by": "NH*, 6 in the cell, or 5.9 a nm²", "face": "Ru(0001)", "about": "Part of a network of reactions for the thermal atomic layer deposition of Ru on itself. The slab was cut from the crystal at rev-vdW-DF2's lattice (a = 2.711, c = 4.276 Å), and is 6.4 Å thick, with its lowest 50% of atoms held. In rev-vdW-DF2's tests of this slab with Cl, CO and an adatom, a finer k-mesh than the energies' moved an energy of adsorption by up to 0.01 eV (0.5%), a wider cell (where the site was the same) by 0.01 eV (0.6%), and more held layers by 0.07 eV (3.3%), where the percentages are of those energies' mean size.", "method": "Plane-wave PAW DFT in our DFT code. rev-vdW-DF2 made the structures and vibrations, from starts that learned potentials proposed, and r²SCAN+rVV10, optB88-vdW and RPBE are single points on those structures. optB88-vdW is close kin to rev-vdW-DF2, so their agreement shows little. RPBE has no dispersion, so it binds large fragments too weakly, to the slab and to each other. A star marks what is adsorbed. Energies are electronic, with no zero-point energy unless they say so. PET-MAD ran with D3 dispersion. The slab is Ru64, with its lowest 32 atoms held, in a cell of 1.02 nm² by 22.5 Å, with a dipole correction. Its k-mesh is 2×2 shifted for structures and 3×3 shifted for energies, which are extrapolated from a Gaussian smearing of 0.2 eV. Each energy had a search for lower electronic states. rev-vdW-DF2's also tested for a magnet, and the other methods have spin only where it found one. In a bond or a structure the slab's atoms are marked (s) and the layer's (l), and z is from the slab's highest atom under the layer alone. Atoms count as bonded within 1.22 times the sum of their covalent radii plus 0.1 Å, and hollows of different stacking aren't told apart. Wavenumbers are with the slab held still, so by the reduced mass the stretch of a bond to one of its atoms is too low, by up to about half where that atom is much the lighter. The layer is held still too, so the stretch of a heavy atom's bond to one of its light atoms can be several times too low. The layer's copies are spectators, and whatever the equation names is added to them. Every structure has that same count, which stay whole on the slab but are arranged anew, and its energy is taken against the layer alone, as its own search arranged it, which needn't be the lowest way. What is added can squeeze the spectators into the rest of a small cell, which can cost more than on a wide face at this coverage. Only a metal atom that is added, bare or in a complex, may bond to spectators, and not if one of its ligands is their like. Any other bond to one counts as another species, and so as another step. Whether such a layer would form, or last at a process's temperature, isn't tested here. Each reactant and product is at its lowest found, in a cell of its own with the whole layer.", "the_layer_alone_in_rev-vdW-DF2": {"copies_by_their_bonds": {"N to 3 Ru": 6}}, "search": "The learned potential PET-MAD began 18 scans and 40 guesses with the bonds half made, tried tops in 64 further arrangements of the spectators, and refined the lowest. DFT tried 3 of its lowest paths, and a lower one may exist. Moves between sites, of the spectators too, are taken to be faster than the step.", "known_errors": ["Against 15 barriers of small molecules on Ru, Rh, Ir and NiAl, derived from measurements (three are those of functionals that match molecular beams, one of them RPBE), the mean absolute error was 0.41 eV (46% of the mean size) in rev-vdW-DF2, 0.50 (55%) in r²SCAN+rVV10, 0.35 (39%) in optB88-vdW and 0.16 (18%) in RPBE. On average rev-vdW-DF2 put the 7 from the gas 0.56 eV (77%) too low, the 5 splittings on the surface 0.29 eV (31%) too low and the 3 recombinations 0.28 eV (22%) too high. In rev-vdW-DF2, 29 differences between them of over 0.2 eV (0.87 on average) were 58% off, and 86% had the right sign. So rev-vdW-DF2 missed our pass mark (0.2 eV and 25%, with differences under 50% off and 85% right in sign). RPBE met it. Trends between faces are barely tested. No measured case had a halogen, a precursor or a large ligand, or was on Mo or a silicide.", "That check is of clean faces. Among spectators only two values were checked, water's binding among O on Ru and CO's barrier to burning among O on Rh (with 0.44 of a layer, against the measured 0.5), and the mean absolute error was 0.18 eV (20% of the mean size) in rev-vdW-DF2, 0.33 (37%) in r²SCAN+rVV10, 0.18 (21%) in optB88-vdW and 0.27 (30%) in RPBE. These are too few for a pass.", "A lower arrangement may exist. A fragment that is no step's reactant has seldom had such a start.", "Of 161 random states and tops on covered faces, a search twice as long from another seed found one lower by over 0.1 eV for 29 (18%), by 1.12 eV at most, and only a higher one for 25. It found one for 1 of the 2 that had none.", "In 14 random cases with no spin in the narrower cells, VASP's r²SCAN+rVV10 gave the saddles' heights over their two ends within 0.008 eV of this program's on average (1.0% of their mean size), and 0.04 eV at worst."], "outcome": "The top is a saddle that was converged on DFT's forces, with a negative curvature along its mode. DFT relaxations from its two sides gave the structures before and after it. Those could stop at 0.05 eV/Å, so either may be a shelf and no true minimum.", "top_above_the_reactants_eV": {"covered": {"rev-vdW-DF2": 0.3, "r²SCAN+rVV10": 0.39, "optB88-vdW": 0.26, "RPBE": 0.32, "range": "0.13 eV, 41% of their mean size (0.13 eV without RPBE)"}, "clean": {"rev-vdW-DF2": 0.31, "r²SCAN+rVV10": 0.4, "optB88-vdW": 0.26, "RPBE": 0.29}}, "top_above_the_free_molecule_eV": {"covered": {"rev-vdW-DF2": -1.0, "r²SCAN+rVV10": -1.0, "optB88-vdW": -0.98, "RPBE": 0.02, "range": "1.02 eV, 136% of their mean size (0.02 eV without RPBE)", "signs": "too near zero to tell"}, "clean": {"rev-vdW-DF2": -1.43, "r²SCAN+rVV10": -1.51, "optB88-vdW": -1.41, "RPBE": -0.49}}, "top_above_the_products_eV": {"covered": {"rev-vdW-DF2": 2.02, "r²SCAN+rVV10": 2.31, "optB88-vdW": 2.01, "RPBE": 1.97, "range": "0.34 eV, 16% of their mean size (0.30 eV without RPBE)"}, "clean": {"rev-vdW-DF2": 1.96, "r²SCAN+rVV10": 2.16, "optB88-vdW": 1.94, "RPBE": 1.89}}, "reaction_energy_eV": {"covered": {"rev-vdW-DF2": -1.72, "r²SCAN+rVV10": -1.92, "optB88-vdW": -1.76, "RPBE": -1.65, "range": "0.27 eV, 15% of their mean size (0.20 eV without RPBE)", "signs": "agree"}, "clean": {"rev-vdW-DF2": -1.65, "r²SCAN+rVV10": -1.76, "optB88-vdW": -1.67, "RPBE": -1.59}}, "rise_of_the_top_from_the_clean_face_eV": {"rev-vdW-DF2": 0.43, "r²SCAN+rVV10": 0.51, "optB88-vdW": 0.43, "RPBE": 0.51, "range": "0.08 eV, 17% of their mean size (0.08 eV without RPBE)", "signs": "agree"}, "rates": {"about": "By transition-state theory, at kT/h over the highest in free energy of the top and the two sides, with no tunnelling, diffusion or count of equivalent paths. Where two fragments meet, a constant is per site, and is to be multiplied by both coverages. The adsorbate's atoms vibrate harmonically on a rigid slab, with imaginary modes and those under 50 cm⁻¹ raised to that, which understates the entropy of what is loosely bound. They leave out the layer's own vibrations and the entropy of its arrangements.", "°C": [200, 300, 400], "forward": {"rev-vdW-DF2_zero_point_change_to_the_top_eV": -0.09, "rev-vdW-DF2_prefactor_over_the_top_at_300_°C_per_s": "6.5e+12", "log10_rate_constant_per_s": {"rev-vdW-DF2": [10.6, 11.0, 11.4], "r²SCAN+rVV10": [9.6, 10.2, 10.7], "optB88-vdW": [11.0, 11.4, 11.7], "RPBE": [10.3, 10.8, 11.2], "range": [1.4, 1.2, 1.0], "range_without_RPBE": [1.4, 1.2, 1.0]}}, "backward": {"rev-vdW-DF2_zero_point_change_to_the_top_eV": -0.03, "rev-vdW-DF2_prefactor_over_the_top_at_300_°C_per_s": "1.3e+13", "log10_rate_constant_per_s": {"rev-vdW-DF2": [-8.1, -4.4, -1.8], "r²SCAN+rVV10": [-11.3, -7.0, -4.0], "optB88-vdW": [-8.1, -4.4, -1.7], "RPBE": [-7.7, -4.0, -1.4], "range": [3.6, 3.0, 2.6], "range_without_RPBE": [3.2, 2.6, 2.3]}}, "from_the_gas": {"about": "Of an ideal gas that is trapped at every collision, and then either leaves or takes this step, on 15 sites a nm². It assumes a free way to where the path begins, which may be a ready hole in the layer, so the real chance may be orders of magnitude lower.", "collisions_per_site_and_s_at_10_Pa": [14000.0, 13000.0, 12000.0], "log10_chance_per_collision_if_the_way_in_is_free": {"rev-vdW-DF2": [0.0, 0.0, 0.0], "r²SCAN+rVV10": [0.0, 0.0, 0.0], "optB88-vdW": [0.0, 0.0, 0.0], "RPBE": [-4.3, -4.2, -4.1], "range": [4.3, 4.2, 4.1], "range_without_RPBE": [0.0, 0.0, 0.0]}}}, "in_rev-vdW-DF2": {"apart": {"N2H4*": "N to 1 Ru (×2)", "NH2*": "N to 2 Ru"}, "along_the_path": {"before": {"eV_against_the_top_on_the_structures_mesh": -0.3, "parting_N1–N4_Å": 1.48, "bonded": "N to 1 Ru (×2)"}, "top": {"eV_against_the_top_on_the_structures_mesh": 0.0, "parting_N1–N4_Å": 1.86, "bonded": "N to 1 Ru (×2)"}, "after": {"eV_against_the_top_on_the_structures_mesh": -1.23, "parting_N1–N4_Å": 3.4, "bonded": "N to 1 Ru; N to 2 Ru"}}, "at_the_top": {"bonds_to_the_slab_Å": {"N1–Ru(s)": [2.05], "N4–Ru(s)": [2.06]}, "own_bonds_Å": {"N1–H2": 1.03, "N1–H3": 1.03, "N4–H5": 1.03, "N4–H6": 1.03}, "bader_charge_e": -0.14, "bader_charges_e": {"N1": -0.78, "H2": 0.36, "H3": 0.35, "N4": -0.78, "H5": 0.36, "H6": 0.36}, "work_function_eV": {"the_layer_alone": 3.56, "with_it": 2.88}, "wavenumbers_cm-1": "401i 145 170 217 423 428 544 567 790 826 855 870 1402 1428 3278 3286 3408 3411", "to_the_nearest_spectators_Å": ["H3–N(l) 2.68", "H2–N(l) 3.41", "N4–N(l) 3.49"], "structure_Å": "N1 0.00 0.00 1.91; H2 0.84 0.26 2.44; H3 -0.59 -0.65 2.44; N4 -0.98 1.58 1.91; H5 -1.83 1.33 2.43; H6 -0.39 2.22 2.45; Ru(s) 0.19 -0.31 -0.11; Ru(s) -1.17 1.90 -0.11; N(l) -2.57 -1.92 1.16; N(l) 2.82 2.75 1.21; N(l) -1.13 5.00 1.19"}}, "doubts": ["The barrier to getting through the layer from the gas has no estimate here, and may be what limits this step."], "run_times": ["a search for a fragment's layers with the learned potential PET-MAD (104 atoms): 1,012 s on 16 vCPUs (AMD EPYC).", "anneals by molecular dynamics, and relaxations with a learned potential, and not DFT (76 atoms): 72 s on one shared H100.", "relaxations with a learned potential, and not DFT (76 atoms): 1 s on one shared H100.", "rev-vdW-DF2 relaxation of a slab in our DFT code, 4 runs (76 atoms): 35 to 54 s each on 16 vCPUs (AMD EPYC).", "rev-vdW-DF2 single point on a slab in our DFT code, with a search for lower electronic states, 3 runs (76 to 82 atoms): 16 to 461 s each on 16 vCPUs (AMD EPYC, Intel Xeon).", "a search for a fragment's poses with the learned potential PET-MAD (70 atoms): 143 s on 16 vCPUs (AMD EPYC).", "a search for a step's saddles with the learned potential PET-MAD, 2 runs (70 to 82 atoms): 854 to 1,647 s each on 16 vCPUs (AMD EPYC).", "a search for a fragment's poses among spectators with the learned potential PET-MAD (82 atoms): 232 s on 16 vCPUs (AMD EPYC).", "rev-vdW-DF2 search for a saddle and its ends in our DFT code, with the learned potential PET-MAD choosing the steps (82 atoms): 923 s on 16 vCPUs (Intel Xeon).", "r²SCAN+rVV10 single point on a slab in our DFT code, with a search for lower electronic states, 2 runs (76 to 82 atoms): 106 to 181 s each on 16 vCPUs (AMD EPYC, Intel Xeon).", "optB88-vdW single point on a slab in our DFT code, with a search for lower electronic states, 2 runs (76 to 82 atoms): 42 to 50 s each on 16 vCPUs (AMD EPYC).", "RPBE single point on a slab in our DFT code, with a search for lower electronic states, 2 runs (76 to 82 atoms): 30 to 36 s each on 16 vCPUs (AMD EPYC).", "rev-vdW-DF2 force constants of an adsorbate by finite differences in our DFT code (82 atoms): 1,304 s on 16 vCPUs (Intel Xeon)."]}